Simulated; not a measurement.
{"material": "amorphous Mo₅₅B₁₇Ta₁₇Co₁₁", "nominal_atomic_percent": {"B": 17.0, "Co": 11.0, "Mo": 55.0, "Ta": 17.0}, "how_its_cells_were_made": "The learned potential PET-OMat-S 1.0 cooled 6 melts of about 100 atoms (starting temperature 4400 to 4500 K) at 120 K/ps, with its pressure corrected to DFT's, to 45% of their starting temperature, and then to 300 K in a few ps. VASP, in r²SCAN at one k-point, with collinear spin from a ferromagnetic start, then relaxed each glass's atoms and volume at 0 K. So fast a quench leaves more disorder than a real glass has, and the composition may really crystallise or unmix.", "cell": "Number 5 of 6. One cell's values scatter about the glass's.", "atoms_in_the_cell": {"B": 16, "Co": 11, "Mo": 54, "Ta": 17}, "structure": {"method": "A learned potential's quench, relaxed in r²SCAN by VASP.", "cubic_cell_side_angstrom": 11.149, "positions_angstrom": {"B": [[3.31, 6.08, 4.05], [9.21, 3.66, 4.14], [6.94, 6.29, 3.32], [9.75, 1.82, 10.84], [9.49, 8.49, 9.55], [1.09, 7.5, 1.88], [5.35, 0.48, 2.11], [7.16, 6.2, 5.04], [4.44, 4.97, 4.91], [0.75, 0.65, 2.98], [0.26, 2.52, 0.23], [3.74, 8.85, 10.1], [4.21, 10.99, 5.04], [6.98, 1.96, 5.17], [6.93, 3.26, 6.67], [10.21, 7.0, 5.84]], "Co": [[5.18, 7.7, 7.29], [7.11, 0.64, 9.89], [5.71, 0.81, 4.12], [8.13, 1.88, 3.48], [2.33, 1.94, 0.09], [8.7, 2.57, 5.82], [6.3, 2.46, 2.08], [0.03, 4.36, 3.55], [10.28, 3.59, 7.64], [3.22, 7.6, 2.68], [3.37, 3.98, 6.97]], "Mo": [[7.81, 4.96, 1.78], [5.58, 2.92, 8.65], [1.3, 10.85, 7.69], [2.74, 9.14, 5.2], [1.09, 6.8, 4.15], [2.44, 3.98, 4.48], [2.88, 0.21, 1.77], [1.37, 2.68, 2.24], [9.24, 5.95, 4.02], [4.18, 5.18, 9.03], [5.0, 9.81, 0.63], [6.23, 5.29, 10.9], [9.82, 10.85, 9.68], [4.19, 3.87, 0.22], [3.91, 2.56, 2.52], [1.25, 4.77, 8.39], [6.66, 0.96, 7.07], [3.1, 6.35, 6.3], [3.67, 6.73, 0.3], [10.92, 2.15, 4.58], [1.41, 2.33, 6.58], [0.29, 10.74, 5.23], [0.28, 0.3, 0.66], [8.35, 11.05, 5.2], [10.47, 5.98, 1.83], [0.37, 5.01, 5.95], [5.59, 7.54, 9.78], [2.7, 10.97, 10.0], [5.94, 7.52, 1.62], [2.13, 9.01, 0.52], [7.72, 4.8, 8.74], [4.84, 5.21, 2.51], [7.95, 8.11, 5.58], [1.27, 9.54, 3.02], [7.87, 10.01, 8.04], [10.36, 6.44, 8.29], [10.0, 9.12, 7.13], [2.44, 7.15, 9.11], [1.65, 4.29, 10.85], [0.6, 9.07, 9.36], [1.02, 7.88, 6.7], [8.31, 7.92, 2.36], [10.09, 8.67, 4.12], [7.09, 10.07, 3.05], [4.4, 9.75, 3.26], [8.3, 0.4, 0.94], [2.53, 0.97, 4.39], [0.34, 1.97, 9.27], [5.26, 7.26, 4.51], [9.82, 10.97, 2.95], [2.09, 5.32, 2.1], [3.28, 9.15, 7.8], [4.85, 2.72, 5.57], [10.08, 0.89, 6.98]], "Ta": [[9.82, 2.76, 1.88], [5.82, 5.35, 6.77], [5.34, 10.34, 9.02], [6.79, 4.1, 4.26], [7.77, 7.39, 8.19], [8.55, 2.18, 8.66], [7.58, 9.25, 10.86], [3.87, 0.63, 7.05], [5.81, 9.72, 5.93], [0.5, 6.69, 10.85], [4.9, 1.3, 11.12], [7.41, 2.86, 11.15], [8.69, 5.05, 6.38], [8.57, 6.66, 10.86], [2.99, 2.44, 8.94], [10.35, 8.92, 0.87], [10.03, 4.19, 10.33]]}}, "density": {"method": "The volume that VASP's r²SCAN gave after the learned potential's quench.", "known_error": "Against 31 measured amorphous metals it was 3% high on average, and its root-mean-square error in a change was 9%.", "g_per_cm3": 10.9}}